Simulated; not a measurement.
{"formula": "Y2O3", "space_group": "Ia-3", "property": "point defect", "of": {"defect": "Sb on Y's site", "site": ["Y", "8a", 0, 0, 0]}, "method": {"name": "DD-RSH-CAM supercell at one k-point, with the atoms relaxed from where r²SCAN left them after a search in PBEsol, and corrected for its size, with r²SCAN's changes of energy in a larger supercell of 160 atoms", "program": "Our DFT code for the hybrid's energies, with VASP 6.6.1 for the search and the defect's orbitals, our DFT code for the band gap and the permittivities, and pydefect 0.10.1 for the correction", "known_error": "This sort of defect wasn't checked systematically, but donors' levels deeper than 0.1 eV were 0.4 eV from measured ones on average, and anion vacancies' 0.2 eV; those tests had no larger supercell and no relaxation in the hybrid. This method failed a later check on impurities of many sorts, though it would have passed without the cases in Ge. It missed 6 of 24 measured levels, and we allowed at most a fifth. With each missed one put at a band edge, it was off by 19% of the gap on average, and a guess of mid-gap by 28%. That leaves out 82 more, which it hadn't settled or hadn't been run for. Of the 17 in hosts other than Ge it missed 3, and was off by 14%, against that guess's 25%. Those checks against measurement, and any on this hybrid's levels in the notes, took its energies from VASP, and weren't repeated with our DFT code's, which are used here."}, "notes": ["Only the nearest neighbours are listed, so longer bonds may be left out. An element's sites are numbered in the order in which the structure lists them.", "In our tests on nine oxides of Zn, Cd or main-group metals, DD-RSH-CAM's gap was always wider than the measured one, by 0.7 eV on average. So this gap may be too wide, and levels may lie nearer one edge or both than is given.", "The remaining notes are on the crystal's structure and ground state.", "The gap in r²SCAN is typically 20 to 30% too narrow, by our tests."], "caution": "The crystal's structure or ground state is in some doubt; see the notes after the results.", "structure": {"cell": {"a": 10.61}, "sites": [["Y", "8a", 0, 0, 0], ["Y", "24d", 0.2826, 0, 0.25], ["O", "48e", 0.0983, 0.1408, 0.6299]], "relaxed_in": "r²SCAN", "starting_structure": "a measured one from the Crystallography Open Database"}, "values": {"host_band_gap_eV": 7.07, "stable_charges": [2, 0, -2], "transition_levels": [{"charges": "+2/0", "above_valence_band_eV": 4.31, "below_conduction_band_eV": 2.76}, {"charges": "0/-2", "above_valence_band_eV": 5.61, "below_conduction_band_eV": 1.45}]}, "ground_state": {"method": "r²SCAN", "program": "our DFT code", "energy_above_hull_meV_per_atom": 0, "magnetic_order": "none"}, "notes_on_the_results": {"notes": ["Charges from +2 to −2 were calculated, in a supercell of 80 atoms whose images lie 10.6 Å apart. There, at one mean-value k-point, away from Γ, VASP relaxed 31 defect structures with PBEsol, and then, with r²SCAN, the best at each charge that the defect held. A relaxation stops, often at its first step in the second functional, once it is predicted to gain under 4 meV more in the first or 8 meV in the second, and that gain is counted. One that runs out of steps may have up to 50 meV left. The size correction (after Kumagai and Oba) uses a static permittivity of 12.8. Each of two sites of Y had its own search through the charges. The numbers here are for the site Y1, on which the defect costs least in r²SCAN, to within 0.05 eV, at a charge of 0.", "VASP then relaxed the perfect cell and five of the defect's structures in DD-RSH-CAM, on the same lattice. The perfect cell's atoms moved by up to 0.01 Å, which gained 0.03 eV, and the defect's structures were given the same moves beforehand. The valence-band top is the perfect cell's highest level, moved by r²SCAN's step from its k-point to the true top. The gap of 7.07 eV is DD-RSH-CAM's by our DFT code on r²SCAN's structure, plus the 0.01 eV by which relaxing widened it at the cell's k-point. DD-RSH-CAM's share of exact exchange falls from 100% at short range to 27% at long range, which is the inverse of the crystal's electronic permittivity, and is half way between at 0.3 Å. Our DFT code then relaxed each of VASP's DD-RSH-CAM supercells further, with its own PAW files, starting from VASP's spins, and sought no other spin. The hybrid's structures, energies and forces, the potentials for its size corrections and the perfect cell's moves, gain and levels are all our DFT code's. VASP's runs give only the shapes and heights of the defect's orbitals, which decide whether a state counts, and the atoms' shares of the spin.", "With r²SCAN, VASP also relaxed the states that are stable or nearly so in a larger supercell, of 160 atoms whose images lie 15.0 Å apart, and corrected them likewise. That changed their energies by −0.01 eV at +2, 0.00 eV at +1, −0.01 eV at 0, −0.02 eV at −1 and −0.09 eV at −2. DD-RSH-CAM wasn't run in that cell, and its energies at those charges are given the same changes.", "As the Fermi level rises through the gap, the defect's charge goes from +2 to 0, then −2. (+2/0) lies 4.31 eV above the valence-band top and 2.76 eV below the conduction-band bottom. It takes more than one electron at once (negative U), and there the charge +1 lies 0.68 eV higher. (0/−2) lies 5.61 eV above the valence-band top and 1.45 eV below the conduction-band bottom. It takes more than one electron at once (negative U), and there the charge −1 lies 0.33 eV higher.", "Counting from the valence-band top, the study from r²SCAN's energies, in HSE06's gap of 5.7 eV, has (+2/0) at 3.17 eV; (0/−2) at 4.59 eV. That puts (+2/0) 2.48 eV and (0/−2) 1.07 eV below HSE06's conduction-band bottom.", "At a charge of +2, it has 6 O at 2.01 Å, where Y had 6 O at 2.28 Å. At a charge of 0, it has 3 O at 2.07 Å, where Y had 6 O at 2.28 Å (of which 3 O are now 2.58 to 2.61 Å away). At a charge of −2, it has 3 O at 2.24 Å, where Y had 6 O at 2.28 Å (of which 3 O are now 3.16 Å away), and lies 0.9 Å off the site.", "The following capture's numbers are only for information, and aren't settled, since one of its two states isn't counted as stable. At a charge of −2 the defect can capture a hole from the valence-band top, which frees 5.28 eV. The atoms then move, and give 1.21 eV to phonons, so the emission peaks at 4.07 eV. Of that relaxation, 0.34 eV is the correction for the cell's size, mostly for the ions' polarisation beyond it. The motion and its forces are only those within the cell. By the forces that set off that motion, the phonons' mean energy is 48 meV, and so the Huang–Rhys factor is 25. That makes the band 0.57 eV wide at half its height in the cold, and 0.67 eV at 300 K. The two states' parabolas cross 3.4 eV up, which is the classical barrier to capture without light. Any error in DD-RSH-CAM's gap passes into these energies. This capture is at the level (−1/−2), 5.28 eV above the valence-band top and 1.78 eV below the conduction-band bottom. That isn't among the levels above, since the state at a charge of −1 misses being stable by 0.33 eV where it comes nearest. In that state, with one unpaired electron and 54% of the atoms' spin on one Sb, it has 3 O at 2.21 Å, where Y had 6 O at 2.28 Å (of which 3 O are now 2.81 Å away), and lies 0.5 Å off the site.", "The levels on the other site are only for information, and are from r²SCAN's energies in the first supercell, counted from HSE06's valence-band top. On Y2 it costs 0.22 eV more in mid-gap, and has (+2/0) at 3.13 eV.", "The functionals r²SCAN, HSE06 and DD-RSH-CAM agree that this defect can turn positive (a donor level) or negative (an acceptor level), and that it is stable at a charge of +2, 0 and −2. A level counts here however deep it is, and needn't dope the crystal. Of the levels that can be compared, (+2/0) differs most: r²SCAN, HSE06 and DD-RSH-CAM put it 56%, 56% and 61% of the way up their gaps, and differ by 5% of the gap. These results aren't independent: each hybrid starts from r²SCAN's structures and spins and tries no other charge, and r²SCAN takes HSE06's band edges.", "The remaining notes are on the crystal's structure and ground state.", "Only estimates put some other structures of this formula higher, so one may still be lower. They rest partly on a stored DFT result in ABINIT's r²SCAN, shifted by a fit to the scale of our DFT code's r²SCAN, and partly on structures that a learned potential relaxed, and DFT didn't."]}, "run_times": {"this_property": ["Our DFT code, r²SCAN DFPT permittivity and Born charges with their ground state (40 atoms, 3×3×3 k-mesh, further k-points of its own for the field's response): 73 s on 4 vCPUs (AMD EPYC 9R45).", "Our DFT code, RPA@r²SCAN dielectric matrix at one q-point with its ground state (40 atoms, 1 k-point, 2,492 empty bands, 100 eV screening cutoff): 53 s on 16 vCPUs (AMD EPYC).", "Our DFT code, DD-RSH-CAM single point (40 atoms, 2×2×2 k-mesh): 71 s on 16 vCPUs (AMD EPYC).", "Our DFT code, DD-RSH-CAM's screened stand-in single point with band energies (40 atoms, 2×2×2 k-mesh, bands at 2 k-points): 2.0 min on 16 vCPUs (AMD EPYC).", "Our DFT code, r²SCAN single point (40 atoms, 3×3×3 k-mesh): 11 s on 4 vCPUs (Intel Xeon 6975P-C).", "Our DFT code, HSE06 single point with band energies (40 atoms, 2×2×2 k-mesh, bands at 2 k-points): 1.7 min on 16 vCPUs (AMD EPYC).", "Our DFT code, r²SCAN single point with band energies (40 atoms, 32 k-points, bands at 4 k-points): 79 s on 4 vCPUs (AMD EPYC 7R43).", "Our DFT code, r²SCAN DFPT Γ-point phonons, permittivity and Born charges with their ground state (40 atoms, 3×3×3 k-mesh, further k-points of its own for the field's response): 6 s on one H100 GPU.", "pydefect, finite-size charge corrections, 35 runs: 1 to 5 s each on 4 vCPUs, summing to 76 s.", "pydefect, finite-size charge corrections, 4 runs: 2 to 3 s each on 16 vCPUs, summing to 11 s.", "Our DFT code, DD-RSH-CAM single point of a supercell, 2 runs (80 atoms, 1 k-point): 3.1 min and 4.5 min (spin-polarised) on 16 vCPUs (Intel Xeon).", "Our DFT code, DD-RSH-CAM further relaxation of a supercell's atoms, 6 runs (80 atoms, 1 k-point): from 3.6 min to 32 min (both of those: 4 steps) on 16 vCPUs (Intel Xeon), summing to 93 min.", "Its runs, timed or not, include those on the perfect crystal, and the semilocal search for the defect's structures."]}}